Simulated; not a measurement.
{"formula": "MnInBr3", "space_group": "Pnma", "property": "effective masses", "method": {"name": "r²SCAN+U+rVV10 without spin–orbit coupling or phonons, as the bare bands' conductivity masses, averaged over each edge's carriers at 300 K", "program": "The DFT code and BoltzTraP2 26.3.1", "known_error": "We have no test on magnets, whose masses depend strongly on the functional and the U."}, "notes": ["A carrier's mass is the harmonic mean over directions.", "The distance to the next band is the least at one k-point, among the states within 0.1 eV of the edge.", "Spin–orbit coupling on its heavy atoms can change the masses markedly.", "The moments are held in their order, which a real crystal may have lost at 300 K. Another order, even of nearly the same energy, can halve or double a heavy mass.", "These masses can depend strongly on the U, and with the same U two codes differed by a quarter in one of our tests. Real carriers in such a crystal may hop as small polarons, which are left out.", "Coordinates of k are in the reciprocal axes of the conventional cell.", "The remaining notes are on the crystal's structure and ground state.", "In our tests on five chlorides and bromides, the gap in r²SCAN with a U was up to 1.5 eV too narrow.", "r²SCAN+U+rVV10 can choose the wrong magnetic order, or give one to a crystal that really has none."], "values": {"electron_mass_mₑ": 0.56, "electron_masses_by_direction_mₑ": {"along b": 0.3, "along a": 0.49, "along c": 21}, "electron_density_of_states_mass_mₑ": 1.5, "effective_density_of_conduction_states_at_300_K_per_cm3": 4.4e+19, "conduction_bottom_at": "near k = (0, 0.49, 0)", "distance_to_the_next_conduction_band_of_its_spin_eV": 0.0, "hole_mass_mₑ": 1.2, "hole_masses_by_direction_mₑ": {"along a": 0.64, "along b": 1.2, "along c": 5.6}, "hole_density_of_states_mass_mₑ": 2.1, "effective_density_of_valence_states_at_300_K_per_cm3": 7.7e+19, "valence_top_at": "near k = (0.11, 0, 0)", "distance_to_the_next_valence_band_of_its_spin_eV": 0.0}, "structure": {"cell": {"a": 9.398, "b": 3.961, "c": 15.195}, "sites": [["Mn", "4c", 0.1626, 0.25, 0.0559], ["In", "4c", 0.4611, 0.25, 0.8245], ["Br", "4c", 0.0241, 0.25, 0.8967], ["Br", "4c", 0.1706, 0.25, 0.4965], ["Br", "4c", 0.2792, 0.25, 0.2118]], "relaxed_in": "r²SCAN+U+rVV10 (U = 1.7 eV on Mn)", "starting_structure": "a calculated one from the Materials Project"}, "ground_state": {"method": "r²SCAN+U+rVV10", "program": "dft", "energy_above_hull_meV_per_atom": 0, "magnetic_order": "antiferromagnetic"}, "run_times": {"this_property": ["r²SCAN+U+rVV10 single point with band energies, 7 runs (20 atoms, 72 k-points, spin-polarised): from 16 s (bands at 2 k-points) to 2.0 min (bands at 320 k-points) on 16 vCPUs (AMD EPYC), summing to 9.2 min.", "BoltzTraP2, band interpolation and Boltzmann transport (20 atoms, 8 bands, 677 irreducible k-points): 17 s on 4 vCPUs (AMD EPYC).", "Together these used 2.5 vCPU-hours."]}}